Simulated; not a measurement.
{"formula": "MgCdTe2", "space_group": "P3m1", "property": "point defect", "of": {"defect": "interstitial H"}, "method": {"name": "HSE06 supercell at one k-point, with the atoms held where r²SCAN+rVV10 left them after a search in PBEsol, and corrected for its size", "program": "VASP 6.6.1, with our DFT code for the band gap and the permittivities, and pydefect 0.10.1 for the correction", "known_error": "Hydrogen's levels were 0.09 eV from measured ones on average in eight semiconductors."}, "notes": ["Charges from +1 to −1 were calculated, in a supercell of 48 atoms whose images lie 11.8 Å apart. There, at one mean-value k-point, away from Γ, VASP relaxed twelve defect structures with PBEsol, and then, with r²SCAN+rVV10, the best at each charge that the defect held. A relaxation stops, often at its first step in the second functional, once it is predicted to gain under 4 meV more in the first or 8 meV in the second, and that gain is counted. One that runs out of steps may have up to 50 meV left. The size correction (after Kumagai and Oba) uses a static permittivity of 8.5 to 8.7 by axis.", "Only its likeliest places were calculated, so a lower one may have been missed. Only the nearest neighbours are listed, so longer bonds may be left out.", "The remaining notes are on the crystal's structure and ground state.", "The gap in r²SCAN+rVV10 is typically 20 to 30% too narrow, by our tests.", "With spin–orbit coupling a gap in r²SCAN+rVV10 is usually too narrow, so it needn't be nearer the real one than the gap without."], "caution": "Some of these results are doubtful; see the notes after them.", "values": {"host_band_gap_eV": 2.22, "stable_charges": [1, -1], "transition_levels": [{"charges": "+1/-1", "above_valence_band_eV": 1.23, "below_conduction_band_eV": 1.0}]}, "structure": {"cell": {"a": 4.584, "c": 7.483}, "sites": [["Mg", "1a", 0, 0, 0], ["Cd", "1b", "1/3", "2/3", 0.4951], ["Te", "1a", 0, 0, 0.6266], ["Te", "1b", "1/3", "2/3", 0.1175]], "relaxed_in": "r²SCAN+rVV10", "starting_structure": "a calculated one from the Alexandria database"}, "ground_state": {"method": "r²SCAN+rVV10", "program": "our DFT code", "energy_above_hull_meV_per_atom": 4, "magnetic_order": "none"}, "notes_on_the_results": {"notes": ["VASP then ran HSE06 on three of the defect's structures and on the perfect cell, with the atoms held. Those are the states that were stable in r²SCAN or might become so, and the hybrid hasn't tested any other charge. The valence-band top is the perfect cell's highest level, moved by r²SCAN's step from its k-point to the true top, and the gap of 2.2 eV is HSE06's by our DFT code. These values leave out spin–orbit coupling, which narrows the ground state's gap by 0.25 eV.", "As the Fermi level rises through the gap, the defect's charge goes from +1 to −1. (+1/−1) lies 1.23 eV above the valence-band top and 1.00 eV below the conduction-band bottom. It takes more than one electron at once (negative U), and there the charge 0 lies 0.82 eV higher.", "Counting from the valence-band top, the study from r²SCAN+rVV10's energies, in the same gap, has (+1/−1) at 1.12 eV.", "At a charge of +1, it has 1 Te at 1.68 Å, and one Mg atom has moved 1.5 Å away from it. At a charge of −1, it has 3 Mg at 2.03 to 2.09 Å, and 3 Mg atoms have moved 0.6 to 0.7 Å towards it.", "Another form of this crystal is 1 meV per atom lower, so this one may be unstable to a distortion that this supercell can't hold."]}, "run_times": {"this_property": ["Our DFT code, r²SCAN single point, 2 runs (4 atoms): 5 s (75 k-points) and 7 s (320 k-points) on 4 vCPUs (AMD EPYC).", "Our DFT code, r²SCAN single point with band energies, 3 runs (4 atoms): from 5 s (75 k-points, bands at 7 k-points) to 9 s (75 k-points, bands at 68 k-points) on 4 vCPUs (AMD EPYC), summing to 22 s.", "Our DFT code, HSE06 single point with band energies (4 atoms, 75 k-points, bands at 1 k-point): 17 s on 16 vCPUs (AMD EPYC).", "Our DFT code, r²SCAN DFPT Γ-point phonons, permittivity and Born charges with their ground state (4 atoms, 144 k-points, further k-points of its own for the field's response): 69 s on 4 vCPUs (AMD EPYC).", "pydefect, finite-size charge corrections, 19 runs: 2 to 5 s each on 4 vCPUs, summing to 43 s.", "Its runs, timed or not, include those on the perfect crystal, and the semilocal search for the defect's structures."]}}